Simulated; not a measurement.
{"formula": "Mg4TeSe3", "space_group": "R3m", "property": "point defect", "of": {"defect": "Al on Mg's site", "site": ["Mg", "3a", 0, 0, 0]}, "method": {"name": "HSE06 supercell at one k-point, with the atoms held where r²SCAN+rVV10 left them after a search in PBEsol, and corrected for its size", "program": "VASP 6.6.1, with our DFT code for the band gap and the permittivities, and pydefect 0.10.1 for the correction", "known_error": "Twenty donors' levels were 0.13 eV from measured ones on average, but the eight deeper than 0.1 eV were 0.3 off and the worst 1.2."}, "notes": ["Charges from +1 to −1 were calculated, in a supercell of 56 atoms whose images lie 11.3 Å apart. There, at one mean-value k-point, away from Γ, VASP relaxed 14 defect structures with PBEsol, and then, with r²SCAN+rVV10, the best at each charge that the defect held. A relaxation stops, often at its first step in the second functional, once it is predicted to gain under 4 meV more in the first or 8 meV in the second, and that gain is counted. One that runs out of steps may have up to 50 meV left. The size correction (after Kumagai and Oba) uses a static permittivity of 6.9. Of three sites it is on the one that is lowest at a charge of +1, by 0.46 and 0.51 eV in PBEsol. Its other charges were started only there, and on another site its levels may differ. Of the four sites that Mg has, only three were calculated.", "Only the nearest neighbours are listed, so longer bonds may be left out.", "The remaining notes are on the crystal's structure and ground state.", "The gap in r²SCAN+rVV10 is typically 20 to 30% too narrow, by our tests.", "With spin–orbit coupling a gap in r²SCAN+rVV10 is usually too narrow, so it needn't be nearer the real one than the gap without."], "caution": "Some of these results are doubtful; see the notes after them.", "structure": {"cell": {"a": 4.278, "c": 42.023}, "sites": [["Mg", "3a", 0, 0, 0], ["Mg", "3a", 0, 0, 0.2403], ["Mg", "3a", 0, 0, 0.4936], ["Mg", "3a", 0, 0, 0.7467], ["Te", "3a", 0, 0, 0.3065], ["Se", "3a", 0, 0, 0.0611], ["Se", "3a", 0, 0, 0.5547], ["Se", "3a", 0, 0, 0.8078]], "relaxed_in": "r²SCAN+rVV10", "starting_structure": "a calculated one, made by putting other elements into a structure from the Materials Project or the Crystallography Open Database and relaxing it with the learned potential PET-OMat"}, "values": {"host_band_gap_eV": 2.46, "stable_charges": [1, 0], "further_charges_may_be_stable": true, "transition_levels": [{"charges": "+1/0", "above_valence_band_eV": 2.39, "below_conduction_band_eV": 0.06, "kind": "shallow donor"}]}, "ground_state": {"method": "r²SCAN+rVV10", "program": "our DFT code", "energy_above_hull_meV_per_atom": 37, "magnetic_order": "none"}, "notes_on_the_results": {"notes": ["VASP then ran HSE06 on four of the defect's structures and on the perfect cell, with the atoms held. Those are the states that were stable in r²SCAN or might become so, and the hybrid hasn't tested any other charge. The valence-band top is the perfect cell's highest level, moved by r²SCAN's step from its k-point to the true top, and the gap of 2.5 eV is HSE06's by our DFT code. These values leave out spin–orbit coupling, which narrows the ground state's gap by 0.27 eV.", "As the Fermi level rises through the gap, the defect's charge goes from +1 to 0. (+1/0) is shallow: no deeper state of its electron was found, and a hydrogen-like model with a calculated band mass of 0.22 free-electron masses binds it by roughly 0.063 eV. No negative state was found to be stable in the gap (but no starting structure put a second electron into the first one's distortion).", "Counting from the valence-band top, the study from r²SCAN+rVV10's energies, in the same gap, has (+1/0) at 2.29 eV. That study's energy at a charge of 0 isn't plain r²SCAN's, whose self-interaction tends to spread a carrier. The trapped electron's energy is taken from its orbital, as calculated in the same structure without that carrier. Not all of that study's levels are settled.", "At a charge of +1, it has 1 Se at 2.44 Å and 3 Te at 2.60 Å, where Mg had 1 Se at 2.57 Å and 3 Te at 2.72 Å.", "A shallow level's depth isn't the hybrid's own, since the model takes its mass and permittivity from the study in r²SCAN. HSE06 often makes so wide a gap too narrow, by a few tenths of an eV or, in the widest, by over 2 eV, so levels may lie further from one edge or both than is given, and one just inside the true gap may be missed."]}, "run_times": {"this_property": ["Our DFT code, r²SCAN single point, 2 runs (8 atoms): 5 s (49 k-points) and 6 s (196 k-points) on 4 vCPUs (AMD EPYC 9R45).", "Our DFT code, r²SCAN single point with band energies, 3 runs (8 atoms): from 6 s (49 k-points, bands at 8 k-points) to 15 s (49 k-points, bands at 41 k-points) on 4 vCPUs, summing to 30 s.", "Our DFT code, HSE06 single point with band energies (8 atoms, 49 k-points, bands at 1 k-point): 48 s on 16 vCPUs (Intel Xeon).", "Our DFT code, r²SCAN DFPT Γ-point phonons, permittivity and Born charges with their ground state (8 atoms, 100 k-points, further k-points of its own for the field's response): 5 s on one H100 GPU.", "pydefect, finite-size charge corrections, 18 runs: 1 to 3 s each on 4 vCPUs, summing to 38 s.", "Its runs, timed or not, include those on the perfect crystal, and the semilocal search for the defect's structures."]}}